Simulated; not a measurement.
{"formula": "NH4MoO3(IO3)", "space_group": "Pna2_1", "property": "electric field gradients and quadrupole couplings", "method": {"name": "r²SCAN+U (U = 2.7 eV on Mo)", "program": "dft", "known_error": "In our tests on 74 crystals, none a known magnet or with a U, 83 quadrupole couplings lay typically 10% from the measured ones, but small ones can be far off, and in four salts with nearly degenerate d orbitals Fe's Mössbauer splittings were mostly 1.6 to 3 times too large."}, "notes": ["The gradients are for atoms at rest. Vzz is the tensor's principal value of largest size. A coupling is the size of eQVzz/h, for the isotope's tabulated quadrupole moment Q (Stone, IAEA, INDC(NDS)-0833, 2021). A site's number counts its element's sites in the structure's order.", "Spin–orbit coupling is left out, which can move the gradients at and beside I. In our tests it moved some heavy elements' by next to nothing, and Bi's in Bi₂Se₃ by over half.", "Our tests had no ²H, and no ¹⁴N in a molecule. Where water or a CH₃, NH₃ or NH₄ group turns, a measured coupling is an average, and can be far smaller.", "The remaining notes are on the crystal's structure and ground state.", "In our tests on oxides, the gap in r²SCAN with a U missed measured ones by 0.5 eV on average, and was about as often too wide as too narrow."], "values": {"sites": {"N": {"Vzz_1e21_V_per_m2": 0.44, "asymmetry": 0.32, "isotope": "14N", "quadrupole_coupling_size_MHz": 0.219, "highest_NQR_line_MHz": 0.182}, "H1": {"Vzz_1e21_V_per_m2": 2.84, "asymmetry": 0.01, "isotope": "2H", "quadrupole_coupling_size_MHz": 0.196, "highest_NQR_line_MHz": 0.148}, "H2": {"Vzz_1e21_V_per_m2": 3.1, "asymmetry": 0.01, "isotope": "2H", "quadrupole_coupling_size_MHz": 0.214, "highest_NQR_line_MHz": 0.161}, "H3": {"Vzz_1e21_V_per_m2": 2.77, "asymmetry": 0.01, "isotope": "2H", "quadrupole_coupling_size_MHz": 0.192, "highest_NQR_line_MHz": 0.144}, "H4": {"Vzz_1e21_V_per_m2": 2.74, "asymmetry": 0.0, "isotope": "2H", "quadrupole_coupling_size_MHz": 0.189, "highest_NQR_line_MHz": 0.142}, "Mo": {"Vzz_1e21_V_per_m2": 8.04, "asymmetry": 0.51, "isotope": "95Mo", "quadrupole_coupling_size_MHz": 4.28, "highest_NQR_line_MHz": 1.23}, "I": {"Vzz_1e21_V_per_m2": -54.1, "asymmetry": 0.08, "Vzz_axis": "at 60° to its shortest bond (to O)", "isotope": "127I", "quadrupole_coupling_size_MHz": 901, "highest_NQR_line_MHz": 270}, "O1": {"Vzz_1e21_V_per_m2": 4.86, "asymmetry": 0.55, "isotope": "17O", "quadrupole_coupling_size_MHz": 3.01, "highest_NQR_line_MHz": 0.857}, "O2": {"Vzz_1e21_V_per_m2": 13.2, "asymmetry": 0.25, "isotope": "17O", "quadrupole_coupling_size_MHz": 8.18, "highest_NQR_line_MHz": 2.42}, "O3": {"Vzz_1e21_V_per_m2": 3.14, "asymmetry": 0.35, "isotope": "17O", "quadrupole_coupling_size_MHz": 1.94, "highest_NQR_line_MHz": 0.569}, "O4": {"Vzz_1e21_V_per_m2": 14.0, "asymmetry": 0.34, "isotope": "17O", "quadrupole_coupling_size_MHz": 8.67, "highest_NQR_line_MHz": 2.54}, "O5": {"Vzz_1e21_V_per_m2": 2.89, "asymmetry": 0.29, "isotope": "17O", "quadrupole_coupling_size_MHz": 1.79, "highest_NQR_line_MHz": 0.527}, "O6": {"Vzz_1e21_V_per_m2": 15.2, "asymmetry": 0.22, "isotope": "17O", "quadrupole_coupling_size_MHz": 9.39, "highest_NQR_line_MHz": 2.79}}}, "structure": {"cell": {"a": 7.848, "b": 10.216, "c": 7.354}, "sites": [["N", "4a", 0.0226, 0.1193, 0], ["H", "4a", -0.055, 0.1906, 0.0546], ["H", "4a", 0.0266, 0.1315, 0.8619], ["H", "4a", 0.0245, 0.9726, 0.5293], ["H", "4a", 0.1445, 0.1286, 1.0515], ["Mo", "4a", 0.0057, 0.4681, 0.2267], ["I", "4a", 0.2257, 0.7374, 0.0676], ["O", "4a", 0.061, 0.5189, 0.9701], ["O", "4a", 0.0699, 0.151, 0.5711], ["O", "4a", 0.1392, 0.65, 0.6591], ["O", "4a", 0.1346, 0.6552, 0.2672], ["O", "4a", 0.1907, 0.3822, 0.26], ["O", "4a", 0.2166, 0.3873, 0.6829]], "relaxed_in": "r²SCAN+U (U = 2.7 eV on Mo)", "starting_structure": "a measured one from the Crystallography Open Database"}, "ground_state": {"method": "r²SCAN+U", "program": "dft", "energy_above_hull_meV_per_atom": 155, "magnetic_order": "none"}, "notes_on_the_results": {"notes": ["Among the atoms of I, Vzz lies along 4 different directions.", "By Löwdin's projections, I's p orbital along the axis of Vzz holds 1.15 electrons, and the two across it 0.83 each on average. These counts move charge from anions to cations, so they compare only between sites with like neighbours, and to about 0.03 electron. In our tests such counts followed large changes of a gradient, but not always those of about 10%."]}, "run_times": {"this_property": ["r²SCAN+U single point with electric field gradients (52 atoms, 72 k-points): 27 s on 16 vCPUs (AMD EPYC).", "r²SCAN+U single point (52 atoms, 72 k-points): 37 s on 16 vCPUs (AMD EPYC).", "Together these used 17 vCPU-minutes."]}}